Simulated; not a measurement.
{"formula": "HfMnCo2", "space_group": "Fm-3m", "property": "magnetic ground state among collinear orders", "method": {"name": "r²SCAN", "program": "dft", "known_error": "On metals of V to Ni other than oxides and halides in our tests, it told rightly whether a magnet has a net moment or is an antiferromagnet in 82 of 96, made strong magnets' net moments 14% too large on average, and gave moments to 13 of 22 that have no magnetic order. Its competing phases and elements may have used one too. Put on one zero, their energies agreed within 0.13 meV per atom in nine of ten, but about one magnetic run in fifty ended in another state."}, "notes": ["The moments are spins alone, and a site's is that within a sphere whose radius is about 0.4 of its atom's shortest bond.", "The values with spin–orbit coupling rest on a further run, with no atom moved and the spins started along c. All the others leave it out.", "The polarisation is averaged over about 0.1 eV.", "Moments that are too large can reverse the polarisation's sign, as they do in iron.", "In our tests r²SCAN made most magnetic metals' net moments too large, a few by over half. A weak moment can be several times too large, and even a large one may not be real."], "caution": "Some of these results are doubtful; see the notes after them.", "values": {"magnetic_order": "ferromagnetic", "kind_of_order_is_decided_in_this_method": true, "net_moment_μB_per_formula_unit": 5.13, "magnetisation_T": 1.09, "site_moments_μB": {"Hf": -0.32, "Mn": 3.49, "Co": 1.28}, "spin_polarisation_at_fermi_level_percent": 64, "with_spin_orbit": {"sizes_of_spin_moments_μB": {"Hf": 0.31, "Mn": 3.49, "Co": 1.28}, "net_spin_moment_μB_per_formula_unit": 5.15}, "without_it_on_the_same_k_points": {"sizes_of_spin_moments_μB": {"Hf": 0.32, "Mn": 3.49, "Co": 1.28}, "net_spin_moment_μB_per_formula_unit": 5.13}, "list_of_orders": [{"order": "parallel spins", "energy_meV_per_magnetic_atom": 0}, {"order": "spins opposed in 1/4 of the Co–Mn pairs at 2.62 Å and 1/3 of the Co–Co pairs at 3.02 Å", "energy_meV_per_magnetic_atom": 114}, {"order": "spins opposed in 1/4 of the Co–Mn pairs at 2.62 Å and half of the Co–Co pairs at 3.02 Å", "energy_meV_per_magnetic_atom": 155}]}, "structure": {"cell": {"a": 6.04}, "sites": [["Hf", "4a", 0, 0, 0], ["Mn", "4b", 0.5, 0.5, 0.5], ["Co", "8c", 0.25, 0.25, 0.25]], "relaxed_in": "r²SCAN", "starting_structure": "a calculated one from the Alexandria database"}, "ground_state": {"method": "r²SCAN", "program": "dft", "energy_above_hull_meV_per_atom": 0}, "notes_on_the_results": {"notes": ["By their coarse meshes of k-points, the list's energies can be several meV off.", "The opposed moments on Hf are too small to count in the order's name, and over 0.5 μB they would make it ferrimagnetic.", "This is the lowest state found from nine collinear starts. The list's distances and energies, per Mn or Co atom, are from rougher runs with fewer k-points, on the structure relaxed from parallel spins. With the two compared states relaxed and with the full k-points, the best other state of short period lies 149 meV per Mn or Co atom higher. An order that turns over less often, as with two layers up and two down, lies closer to parallel spins, at +100 meV per Mn or Co atom with the full k-points, but isn't counted as the best other state. The list leaves out further states, from +180 up."]}}